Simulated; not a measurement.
{"formula": "La2NiAl", "space_group": "R3m", "property": "Bader charges", "method": {"name": "r²SCAN, with Bader's analysis of the density", "program": "our DFT code", "known_error": "In our tests on over 100 crystals, our DFT code's and VASP's mean charges of an element differed by 0.01 e in the median, and by about 0.3 e at most, in perchlorates, where our DFT code's match a calculation with all the electrons."}, "notes": ["A Bader charge is not an oxidation state: in a salt it's usually smaller, and in an alloy it also counts how the atoms share the space.", "Our own script averages the atoms' charges, and gives any maximum of the density on a bond between two like atoms of a non-metal or metalloid to those atoms.", "Electrons between the atoms, as in an electride, count as an atom's unless the density has a maximum there."], "values": {"mean_charges_e": {"La": 0.86, "Ni": -1.67, "Al": -0.05}, "mean_basin_volumes_Å3": {"La": 27.2, "Ni": 24.0, "Al": 19.5}}, "structure": {"cell": {"a": 4.453, "c": 17.114}, "sites": [["La", "3a", 0, 0, 0], ["La", "3a", 0, 0, 0.2006], ["Ni", "3a", 0, 0, 0.4261], ["Al", "3a", 0, 0, 0.7698]], "relaxed_in": "r²SCAN", "starting_structure": "a calculated one from the Alexandria database"}, "ground_state": {"method": "r²SCAN", "program": "our DFT code", "energy_above_hull_meV_per_atom": 92, "magnetic_order": "none"}, "run_times": {"this_property": ["Our DFT code, r²SCAN single point with Bader charges (4 atoms, 2,560 k-points): 25 s on 4 vCPUs (AMD EPYC)."]}}